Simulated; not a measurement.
{"formula": "CsGdZnTe3", "space_group": "Cmcm", "property": "Mössbauer parameters", "of": {"nucleus": "155Gd"}, "method": {"name": "r²SCAN+rVV10", "program": "dft", "known_error": "In our tests its isomer shifts missed 17 measured ones by 0.02 mm/s on average, of a range of 0.7."}, "notes": ["The parameters are for atoms at rest. Velocities are for the γ ray of 86.5 keV. The coupling is eQVzz, for the ground level's tabulated quadrupole moment Q of +1270 mb (Stone, IAEA, INDC(NDS)-0833, 2021).", "The isomer shift is against a source in SmPd₃, from the density at the nucleus by a straight line that is fitted to the measured shifts of 17 sites. Thirteen of those sites are in closely related silicides, and none is in an oxide. In our tests on three metals, Vzz was 0.4 to 1.6 times the measured one.", "Spin–orbit coupling is left out, which can move the gradients at and beside Gd and Te. In our tests it moved some heavy elements' by next to nothing, and Bi's in Bi₂Se₃ by over half.", "The gradients are those of the magnetic state, whose order, uneven filling of the orbitals or slight distortion can give a site a gradient or an asymmetry that the structure's symmetry forbids.", "The remaining notes are on the crystal's structure and ground state.", "The gap in r²SCAN+rVV10 is typically 20 to 30% too narrow, by our tests.", "With spin–orbit coupling a gap in r²SCAN+rVV10 is usually too narrow, so it needn't be nearer the real one than the gap without.", "r²SCAN+rVV10 can choose the wrong magnetic order, or give one to a crystal that really has none."], "caution": "The crystal's structure or ground state is in some doubt; see the notes after the results.", "structure": {"cell": {"a": 4.413, "b": 16.711, "c": 11.714}, "sites": [["Cs", "4c", 0, 0.2563, 0.25], ["Gd", "4a", 0, 0, 0], ["Zn", "4c", 0, 0.5403, 0.25], ["Te", "4c", 0, 0.9419, 0.25], ["Te", "8f", 0, 0.376, 0.5592]], "relaxed_in": "r²SCAN+rVV10", "starting_structure": "a measured one from the Crystallography Open Database"}, "values": {"sites": {"Gd": {"isomer_shift_mm_per_s": 0.54, "quadrupole_coupling_mm_per_s": 2.29, "Vzz_1e21_V_per_m2": 5.21, "asymmetry": 0.22, "Vzz_axis": "towards a neighbouring Te"}}}, "ground_state": {"method": "r²SCAN+rVV10", "program": "dft", "energy_above_hull_meV_per_atom": 0, "magnetic_order": "antiferromagnetic"}, "notes_on_the_results": {"notes": ["No hyperfine field is given, since in our tests at Eu and Gd its contact part was 3 to 8 times the whole measured field.", "The remaining notes are on the crystal's structure and ground state.", "The ground state's band edges weren't searched for again with spin–orbit coupling, so its gap with that may be too wide."]}, "run_times": {"this_property": ["r²SCAN+rVV10 single point with electric field gradients (24 atoms, 72 k-points, spin-polarised): 84 s on 16 vCPUs (AMD EPYC)."]}}